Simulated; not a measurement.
{"molecule": "AlF3(OMe2)", "what": "The cross section and rate for the ionisation of (dimethyl ether)trifluoroaluminium by electrons, with its polarisability, in the gas", "formula": "C2H6AlF3O", "ligands": {"OMe2": "dimethyl ether"}, "about": "Each species is calculated as one molecule in vacuum, in its lowest form found. Molecules are chosen to fill series, and some have never been made.", "series": ["The ions of MF3(OMe2), in the gas", "The ions of Al(OMe2)X3, in the gas", "The ions of AlF3L (L neutral), in the gas"], "method": {"structure": "The lowest form found of the neutral, a singlet, from starts that the learned potential OrbMol-v2 proposed. It was relaxed in ωB97X-D3(BJ), in PySCF.", "cross_section": "The binary-encounter-Bethe (BEB) model of Kim and Rudd (Phys. Rev. A 50, 3954), a formula with no fitted constant, on the binding and kinetic energies of Hartree–Fock orbitals from PySCF 2.15.1. Those are in def2-TZVP. The level with the largest share (95%) of the orbital that ωB97X-D3(BJ)'s ion lacks is moved to ωB97M-V's vertical ionisation energy, as is any that lies above that, and the others keep Hartree–Fock's energies, which are often too deep. The rates depend strongly on those levels, so they're rougher than the peak. It's the total over all the ions that a collision gives, but leaves out excitation followed by autoionisation. Orbitals of like energies are listed together. Atoms beyond Ne have that basis uncontracted, and SBKJC core potentials, after Huo and Kim (Chem. Phys. Lett. 319, 576). Ionisation from those cores is left out.", "on_G₀W₀'s_levels": "The same sum, on ωB97X-D3(BJ)'s orbitals in that basis, with their binding energies from PySCF's G₀W₀ (density-fitted, by analytic continuation), and with no level moved. Each estimates a band of the photoelectron spectrum, without spin–orbit coupling, though beyond about 20 eV a real band often breaks up into satellites. Levels that DFT puts deeper than 40 eV only keep DFT's energies, and are marked so. A level's make-up is Löwdin's, in the free atoms' orbitals.", "dipole_and_polarisability": "ωB97M-V without its VV10 term, in PySCF, with all electrons in x2c-TZVPPall and diffuse functions. The polarisability is the electronic part alone, from the dipole in small static fields."}, "checks_against_measurements": ["On 13 measured peak cross sections of main-group molecules (etchants, CO2 and halides of Si, Ga, Ge and Sn), BEB on Hartree–Fock's levels is off by a mean of 1.54 Å² (20.6%), and it misses the limits that were set beforehand (20% in values, 50% in their differences, and 85% of those with the right sign). Its mean signed error is -9.8%, and its largest is 3.71 Å². Its differences between related molecules are 38% off, and 10 of the 11 that are clearly not zero have the right sign. On those 13, BEB on G₀W₀'s levels is off by 22.7%, and misses the limits too. On 7 more (alcohols, oxides of nitrogen and C2H2), which are too few to judge, the two are off by 12.5% and 20.6%, or 16.1% and 19.5% with a rough value for SiMe4.", "The rates, and the cross sections away from the peak, aren't checked.", "On 240 measured photoelectron bands up to 20 eV, of 50 small closed-shell molecules with no metal (matched in order), G₀W₀ is off by a mean of 0.24 eV (1.6%) and at most 1.0 eV, which passes the limit of 3% that was set beforehand. On 58 measured first bands of closed shells, many with heavy atoms, G₀W₀ is off by a mean of 0.15 eV (1.3%) and at most 0.5 eV, which passes the limit of 3% that was set beforehand. Radicals' aren't checked.", "On 16 measured polarisabilities (of hydrides, halides, three metallocenes and OsO4), ωB97M-V is off by a mean of 0.31 Å³ (3.6%), which passes the limit of 6% that was set beforehand, as do its trends. It had no case like this one, so this counts as unchecked."], "vertical_ionisation_energy_eV": {"ωB97M-V": 12.42, "PBE0-D3(BJ)": 12.12, "r²SCAN-D4": 11.59, "B2GP-PLYP-D3(BJ)": 12.59, "CCSD(T)": 12.7}, "Hartree–Fock_orbitals_[binding_eV,kinetic_eV,electrons]": [[14.2, 51.8, 2, "moved to the ionisation energy"], [15.7, 48.9, 2], [15.7, 60.1, 2], [16.0, 78.4, 4], [16.4, 59.7, 2], [16.5, 74.5, 6], [16.7, 45.1, 2], [17.4, 77.5, 4], [18.4, 69.9, 2], [19.3, 44.2, 2], [19.9, 40.0, 2], [20.6, 42.7, 2], [25.7, 42.1, 2], [28.1, 40.9, 2], [39.9, 69.8, 2], [41.3, 103.6, 6], [308.3, 436.0, 4], [562.2, 794.4, 2], [713.8, 1013.4, 6]], "BEB_cross_section_Å²": {"15 eV": 0.154, "20 eV": 1.52, "30 eV": 5.14, "50 eV": 9.03, "70 eV": 10.5, "100 eV": 11.1, "200 eV": 9.81, "500 eV": 6.27, "1000 eV": 3.94}, "its_peak": {"eV": 102, "Å²": 11.1}, "BEB_rate_coefficient_for_Maxwellian_electrons_m³_per_s": {"kT = 2 eV": {"value": 3.5e-17, "with_the_methods'_highest_and_lowest_ionisation_energies": [3.2e-17, 4.7e-17]}, "kT = 3 eV": {"value": 5.4e-16, "with_the_methods'_highest_and_lowest_ionisation_energies": [5.1e-16, 6.3e-16]}, "kT = 5 eV": {"value": 6e-15, "with_the_methods'_highest_and_lowest_ionisation_energies": [5.9e-15, 6.5e-15]}, "kT = 10 eV": {"value": 4.8e-14, "with_the_methods'_highest_and_lowest_ionisation_energies": [4.8e-14, 5e-14]}}, "on_G₀W₀'s_levels": {"G₀W₀_levels_[binding_eV,kinetic_eV,electrons,make-up]": [[12.9, 59.1, 2, "57% O 2p, 20% H 1s"], [13.9, 87.1, 2, "99% F 2p"], [14.4, 79.7, 6, "90% F 2p"], [14.7, 80.4, 4, "94% F 2p"], [15.1, 59.2, 2, "43% F 2p, 20% C 2p"], [15.5, 37.6, 2, "51% C 2p, 32% H 1s"], [15.6, 69.2, 2, "72% F 2p"], [15.6, 77.1, 2, "90% F 2p"], [16.0, 30.2, 2, "58% C 2p, 35% H 1s"], [16.7, 66.3, 2, "75% F 2p"], [18.2, 44.9, 2, "38% C 2p, 36% O 2p"], [18.3, 36.8, 2, "42% C 2p, 34% O 2p"], [19.0, 40.6, 2, "41% O 2p, 31% C 2p"], [23.3, 43.4, 2, "35% C 2s, 34% H 1s"], [25.4, 42.7, 2, "46% C 2s, 27% H 1s"], [34.8, 84.9, 2, "38% F 2s, 37% O 2s"], [35.5, 87.4, 2, "53% F 2s, 23% O 2s"], [35.6, 105.2, 4, "88% F 2s"], [282.2, 435.6, 4, "99% C 1s", "DFT's"], [525.8, 793.8, 2, "100% O 1s", "DFT's"], [672.1, 1012.9, 6, "100% F 1s", "DFT's"]], "BEB_cross_section_Å²": {"15 eV": 0.21, "20 eV": 2.36, "30 eV": 6.51, "50 eV": 10.7, "70 eV": 12.3, "100 eV": 12.7, "200 eV": 11.1, "500 eV": 7.01, "1000 eV": 4.38}, "its_peak": {"eV": 97, "Å²": 12.7}, "BEB_rate_coefficient_for_Maxwellian_electrons_m³_per_s": {"kT = 2 eV": 5.2e-17, "kT = 3 eV": 8e-16, "kT = 5 eV": 8.3e-15, "kT = 10 eV": 6.1e-14}, "agreement": "Its first level, at 12.92 eV, is 4% above ωB97M-V's vertical ionisation energy. Its peak is 15% above that on Hartree–Fock's levels, and its rate at kT = 3 eV is 48% above theirs."}, "in_ωB97M-V": {"dipole_moment_D": 6.16, "mean_polarisability_Å³": 7.68}, "atoms_in_ωB97X-D3(BJ)_Å": "Al 0.000 0.000 0.000; F -0.570 -0.280 -1.534; F 0.929 -1.165 0.734; F -1.025 0.842 1.007; C 0.861 2.458 -1.143; O 1.303 1.344 -0.341; C 2.117 1.724 0.786; H 0.235 3.128 -0.534; H 1.745 2.990 -1.524; H 0.279 2.039 -1.972; H 1.535 2.366 1.464; H 2.407 0.795 1.293; H 3.007 2.252 0.415", "run_times": ["ωB97X-D3(BJ) relaxations of a neutral species, with its vibrations, and its single points in four functionals and with spin–orbit coupling, and its ions at that structure, its Hartree–Fock orbitals and its dipole in small fields, in PySCF (13 atoms): 518 s on 8 vCPUs (AMD EPYC).", "ωB97X-D3(BJ) single points of a neutral and its cation, with the neutral's Hartree–Fock orbitals and G0W0 levels, in PySCF (13 atoms): 102 s on 4 vCPUs (Intel Xeon)."]}